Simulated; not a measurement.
{"formula": "Ti2CoPt2CuZn2", "space_group": "P-4m2", "property": "plasma frequency and Fermi velocity", "method": {"name": "r²SCAN", "program": "The DFT code and BoltzTraP2 26.3.1", "known_error": "In our tests on 28 metals, its plasma frequencies missed the measured ones by 13% in the median and were mostly too high, most of all in the magnets Fe and FeSn, at 1.7 and 2.6 times the measured."}, "notes": ["BoltzTraP2 interpolated the bands from 100 irreducible k-points. The sums over the Fermi surface are at 300 K, without spin–orbit coupling. The plasma frequency is Drude's, unscreened. All electrons are taken to have one mean free path λ, which isn't calculated. Correlations that make electrons heavier are left out.", "These are the figures of the magnetic order that is given, and can change much with that order.", "The remaining notes are on the crystal's structure and ground state.", "r²SCAN can give a metal moments that are too large, or that the real one lacks, and can choose the wrong order."], "structure": {"cell": {"a": 4.277, "c": 6.096}, "sites": [["Ti", "2g", 0, 0.5, 0.2447], ["Co", "1a", 0, 0, 0], ["Pt", "1b", 0.5, 0.5, 0], ["Pt", "1d", 0, 0, 0.5], ["Cu", "1c", 0.5, 0.5, 0.5], ["Zn", "2g", 0, 0.5, 0.7498]], "relaxed_in": "r²SCAN", "starting_structure": "a calculated one from the Open Quantum Materials Database"}, "values": {"plasma_frequency_eV": 3.58, "rms_fermi_velocity_1e5_m_per_s": 3.77, "resistivity_times_mean_free_path_1e-16_ohm_m2": 15.0, "lowest_plasma_frequency_eV": 3.57, "highest_plasma_frequency_eV": 3.59, "resistivity_times_mean_free_path_along_best_axis_1e-16_ohm_m2": 14.8, "resistivity_times_mean_free_path_along_worst_axis_1e-16_ohm_m2": 15.1}, "ground_state": {"method": "r²SCAN", "program": "dft", "energy_above_hull_meV_per_atom": 0, "magnetic_order": "antiferromagnetic"}, "notes_on_the_results": {"notes": ["The plasma frequency is 3.57 eV in the ab plane and 3.59 along c, with a root mean square of 3.58. On their own k-mesh, these sums have 0.48 states per eV and atom at the Fermi level.", "The resistivity times λ is 15.1 × 10⁻¹⁶ Ω m² in the ab plane and 14.8 along c, with a harmonic mean of 15.0."]}, "run_times": {"this_property": ["r²SCAN single point with band energies, 3 runs (16 atoms, 384 k-points, spin-polarised): from 37 s (bands at 45 k-points) to 2.0 min (bands at 320 k-points) on 16 vCPUs (AMD EPYC), summing to 3.5 min.", "BoltzTraP2, band interpolation and Boltzmann transport, 2 runs (16 atoms, 18 bands): 5 s (45 irreducible k-points) and 5 s (100 irreducible k-points) on 4 vCPUs (Intel Xeon).", "Together these used 56 vCPU-minutes."]}}